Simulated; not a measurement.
{"formula": "Pr(OH)3", "space_group": "P6_3/m", "property": "phonon spectrum", "method": {"name": "harmonic phonons by finite displacements in r²SCAN", "program": "Our DFT code for the forces and phonopy 4.13 for the interpolation, with our own scripts for the force constants and sums", "known_error": "In our tests of r²SCAN on insulators without moments, the highest optical frequency at Γ, without any longitudinal shift, was typically 1.3% from the measured one (91 crystals) and the entropy at 298 K 1.2% (62), with nine in ten within about 6 and 4%, but one soft polar mode was 30% too low."}, "notes": ["The force constants are from frozen waves at 6 distinct wavevectors, on a superlattice that is at least 12 Å across.", "The LO–TO splitting is from Born charges and ε∞ found by perturbation theory in our DFT code with r²SCAN.", "The optical frequencies at Γ are without the shift of the longitudinal modes.", "The sums over the modes are given whether or not the crystal survives to each temperature, and leave out anharmonicity and thermal expansion.", "The sums also lack the part of the 4f electrons that are held in the core.", "An instability between the calculated wavevectors could be missed, as could a weak one to a uniform strain.", "The Debye temperature is that of a Debye spectrum with the same mean frequency, and can lie far from the usual one, which rests on the sound waves.", "The dispersion's lines are in the reciprocal axes of the conventional cell, and run from Γ up to the wave that doubles the primitive cell. A point with * is interpolated, which is least sure for the lowest branches, and can make a real mode imaginary. At ζ = 0 the longitudinal modes have their shift for that direction.", "Our tests of these vibrations against measurement had no crystal with a partly filled 4f shell in the core.", "The remaining notes are on the crystal's structure and ground state.", "Pr is calculated as trivalent, with its 4f electrons held in the core, so their moment and levels are left out. Its PAW file is pslibrary's, regenerated with an added f projector that was set by agreement with VASP.", "Pr's filled 4f level can really lie above the anions' bands, and narrow the gap greatly.", "The gap in r²SCAN is usually too narrow, unless a real 4f level lies inside it."], "caution": "The crystal's structure or ground state is in some doubt; see the notes after the results.", "structure": {"cell": {"a": 6.494, "c": 3.773}, "sites": [["Pr", "2c", "1/3", "2/3", 0.25], ["O", "6h", 0.3921, 0.0819, 0.25], ["H", "6h", 0.2749, 0.1313, 0.25]], "relaxed_in": "r²SCAN", "starting_structure": "a calculated one from the Materials Project"}, "values": {"has_imaginary_modes": false, "highest_frequency_cm-1": 3805, "optical_frequencies_at_gamma_cm-1": [118, 143, 143, 147, 193, 221, 221, 260, 260, 262, 262, 283, 283, 288, 304, 305, 319, 319, 359, 359, 365, 433, 433, 442, 586, 586, 637, 652, 652, 671, 680, 680, 723, 3794, 3800, 3800, 3801, 3801, 3801], "highest_longitudinal_frequency_at_gamma_cm-1": 3805, "frequencies_at_zone_boundary_cm-1": {"M": [47, 50, 93, 107, 115, 134, 139, 212, 218, 224, 227, 266, 279, 282, 284, 287, 290, 325, 339, 340, 347, 348, 379, 383, 402, 416, 424, 595, 613, 627, 640, 667, 687, 700, 709, 710, 3795, 3799, 3801, 3802, 3802, 3804], "L": [101, 101, 107, 107, 183, 183, 194, 194, 196, 196, 233, 233, 246, 246, 283, 283, 299, 299, 327, 327, 335, 335, 391, 391, 484, 484, 495, 495, 568, 568, 694, 694, 707, 707, 757, 757, 3797, 3797, 3800, 3800, 3800, 3800], "A": [106, 106, 106, 106, 184, 184, 211, 211, 211, 211, 235, 235, 264, 264, 264, 264, 294, 294, 330, 330, 330, 330, 380, 380, 507, 507, 507, 507, 567, 567, 710, 710, 710, 710, 726, 726, 3797, 3797, 3800, 3800, 3800, 3800]}, "dispersion_cm-1": {"(ζ, 0, 0)": {"ζ = 0": [0, 0, 0, 118, 143, 143, 147, 193, 221, 221, 260, 260, 262, 262, 283, 288, 304, 305, 317, 319, 359, 359, 365, 401, 433, 433, 442, 586, 586, 637, 652, 671, 680, 680, 709, 723, 3794, 3800, 3800, 3801, 3801, 3805], "ζ = 1/4*": [28, 35, 67, 109, 129, 140, 142, 198, 219, 224, 250, 265, 270, 273, 281, 288, 302, 305, 319, 332, 353, 357, 371, 401, 413, 424, 436, 591, 599, 630, 642, 673, 686, 689, 709, 717, 3795, 3800, 3801, 3801, 3802, 3805], "ζ = 1/2": [47, 50, 93, 107, 115, 134, 139, 212, 218, 224, 227, 266, 279, 282, 284, 287, 290, 325, 339, 340, 347, 348, 379, 383, 402, 416, 424, 595, 613, 627, 640, 667, 687, 700, 709, 710, 3795, 3799, 3801, 3802, 3802, 3804]}, "(ζ, ζ, 0)": {"ζ = 0": [0, 0, 0, 118, 143, 143, 147, 193, 221, 221, 260, 260, 262, 262, 283, 288, 304, 305, 317, 319, 359, 359, 365, 401, 433, 433, 442, 586, 586, 637, 652, 671, 680, 680, 709, 723, 3794, 3800, 3800, 3801, 3801, 3805], "ζ = 1/3*": [73, 73, 85, 97, 97, 136, 140, 224, 224, 231, 231, 236, 274, 280, 284, 284, 314, 314, 342, 342, 348, 354, 392, 392, 395, 405, 405, 607, 607, 632, 632, 681, 691, 691, 706, 707, 3796, 3800, 3802, 3802, 3802, 3802], "ζ = 1/2": [47, 50, 93, 107, 115, 134, 139, 212, 218, 224, 227, 266, 279, 282, 284, 287, 290, 325, 339, 340, 347, 348, 379, 383, 402, 416, 424, 595, 613, 627, 640, 667, 687, 700, 709, 710, 3795, 3799, 3801, 3802, 3802, 3804]}, "(0, 0, ζ)": {"ζ = 0": [0, 0, 0, 118, 143, 143, 193, 221, 221, 260, 260, 262, 262, 283, 283, 288, 304, 305, 319, 319, 359, 359, 365, 433, 433, 442, 551, 586, 586, 637, 652, 652, 671, 680, 680, 723, 3794, 3800, 3800, 3801, 3801, 3801], "ζ = 1/4": [45, 45, 119, 137, 137, 159, 199, 199, 207, 236, 236, 264, 270, 270, 275, 275, 295, 312, 324, 324, 346, 346, 354, 425, 466, 466, 550, 550, 555, 605, 677, 677, 692, 703, 703, 734, 3795, 3799, 3800, 3800, 3801, 3801], "ζ = 1/2": [106, 106, 106, 106, 184, 184, 211, 211, 211, 211, 235, 235, 264, 264, 264, 264, 294, 294, 330, 330, 330, 330, 380, 380, 507, 507, 507, 507, 567, 567, 710, 710, 710, 710, 726, 726, 3797, 3797, 3800, 3800, 3800, 3800]}}, "density_of_states": {"bin_width_cm-1": 200, "percent_of_modes": [18, 37, 14, 16, 0, 0, 0, 0, 0, 0, 0, 0, 0, 0, 0, 0, 0, 0, 7, 7]}, "mean_frequency_cm-1": 854, "mean_frequency_by_element_cm-1": {"Pr": 143, "O": 369, "H": 1577}, "debye_temperature_of_the_mean_frequency_K": 1639, "widest_gap_cm-1": 3030, "branch_groups": [{"branches": 36, "range_cm-1": [0, 764], "kinetic_energy_percent": {"O": 49, "H": 34, "Pr": 17}}, {"branches": 6, "range_cm-1": [3794, 3805], "kinetic_energy_percent": {"H": 94}}], "zero_point_energy_meV_per_atom": 158.9, "vibrational_free_energy_meV_per_atom": {"50 K": 159, "100 K": 158, "200 K": 150, "298 K": 137, "600 K": 64, "1000 K": -79}, "vibrational_entropy_J_per_K_mol_atoms": {"50 K": 1.0, "100 K": 3.8, "200 K": 10.4, "298 K": 16.2, "600 K": 29.0, "1000 K": 39.5}, "isochoric_heat_capacity_J_per_K_mol_atoms": {"50 K": 2.1, "100 K": 6.4, "200 K": 12.8, "298 K": 16.2, "600 K": 19.8, "1000 K": 21.2}, "isochoric_specific_heat_at_298_K_J_per_g_K": 0.593, "mean_on_site_force_constant_N_per_m": {"Pr": 235, "O": 359, "H": 283}, "rms_displacement_along_one_axis_at_298_K_Å": {"Pr": 0.08, "O": 0.104, "H": 0.2}, "rms_displacement_along_one_axis_at_0_K_Å": {"Pr": 0.033, "O": 0.064, "H": 0.159}, "rms_displacement_by_axis_at_298_K_Å": {"Pr": {"c": 0.072, "perpendicular to c": 0.083}, "O": {"c": 0.108, "perpendicular to c": 0.102}, "H": {"c": 0.257, "perpendicular to c": 0.165}}}, "measured": ["The measured standard entropy is 18.81 J/(K·mol of atoms) (quoted by Pan and Zhu, arXiv:2405.03515, 2024).", "A measured entropy includes any share of the spins and of the conduction electrons, and what expansion adds, which a value at a fixed volume leaves out.", "Measured: standard entropy 131.7 J/(mol K) (298.15 K, low-temperature calorimetry)."], "ground_state": {"method": "r²SCAN", "program": "our DFT code", "energy_above_hull_meV_per_atom": 0, "magnetic_order_without_4f_moments": "none"}, "notes_on_the_results": {"notes": ["The zone's boundary is listed only where a wave doubles the cell. The softest mode there has 73% of its kinetic energy on Pr and 25% on O, and moves the atoms mostly perpendicular to c. O moves furthest.", "The remaining notes are on the crystal's structure and ground state.", "Learned potentials relaxed some other structures of this formula and put them higher, and DFT didn't calculate them, so one may still be lower."]}, "run_times": {"this_property": ["Our DFT code, r²SCAN single point, 11 runs (14 atoms, 96 k-points): 9 to 18 s each on 4 vCPUs (AMD EPYC), summing to 2.8 min.", "Our DFT code, r²SCAN single point, 44 runs: from 8 s (28 atoms, 48 k-points) to 28 s (56 atoms, 24 k-points) on 16 vCPUs (AMD EPYC), summing to 10 min.", "Our DFT code, r²SCAN DFPT permittivity and Born charges with their ground state (14 atoms, 96 k-points, 96-point k-mesh for the field's response in a reduced basis, 360-point k-mesh for the sum of the electric susceptibility): 51 s on 16 vCPUs (AMD EPYC).", "phonopy, phonon spectrum and thermal properties from given force constants (14 atoms): 5 s on 4 vCPUs (AMD EPYC).", "phonopy, phonon density of states from given force constants (14 atoms): 3 s on 4 vCPUs (AMD EPYC).", "phonopy, phonon dispersion from given force constants (14 atoms): 2 s on 4 vCPUs (AMD EPYC).", "Together these used 3.1 vCPU-hours."]}}